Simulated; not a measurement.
{"material": "amorphous As₃₉Ge₁₈Te₂₈Se₁₅", "nominal_atomic_percent": {"As": 39.0, "Ge": 18.0, "Se": 15.0, "Te": 28.0}, "how_its_cells_were_made": "A learned potential (a NEP) cooled 6 melts of about 100 atoms (starting temperature 1200 K) at 0.7 K/ps, under 0.3 GPa, and another, PET-MAD, annealed them. VASP, in r²SCAN+rVV10 without spin, then relaxed each glass's atoms and volume at 0 K. The melts were cooled under a load, which was chosen to bring six trial glasses near their measured densities. So fast a quench leaves more disorder than a real glass has, and the composition may really crystallise or unmix.", "cell": "Number 3 of 6. One cell's values scatter about the glass's.", "atoms_in_the_cell": {"As": 38, "Ge": 18, "Se": 15, "Te": 28}, "structure": {"method": "A learned potential's quench, last relaxed in r²SCAN+rVV10 by our DFT code.", "cubic_cell_side_angstrom": 14.277, "positions_angstrom": {"As": [[13.3, 0.05, 4.79], [4.81, 1.86, 8.76], [9.18, 5.55, 4.06], [9.43, 11.07, 8.0], [1.03, 12.8, 0.26], [2.21, 7.12, 3.75], [5.53, 13.81, 8.38], [8.95, 13.38, 8.65], [1.29, 7.67, 11.15], [2.77, 4.27, 6.87], [8.34, 4.08, 13.11], [5.2, 4.59, 3.77], [5.35, 1.36, 13.24], [0.41, 9.91, 11.54], [9.23, 7.46, 2.44], [6.82, 3.3, 8.75], [5.85, 9.67, 12.76], [9.78, 10.73, 13.34], [5.86, 6.23, 5.51], [7.5, 6.45, 12.88], [10.85, 0.09, 5.35], [7.09, 13.71, 10.32], [7.92, 1.79, 10.35], [4.35, 2.67, 0.86], [6.46, 11.27, 6.86], [3.69, 10.47, 9.9], [9.76, 5.85, 10.16], [10.29, 12.78, 11.95], [5.07, 12.14, 4.99], [10.86, 5.99, 1.28], [9.75, 7.29, 12.21], [7.43, 13.6, 6.7], [9.11, 9.48, 11.29], [7.66, 9.63, 5.39], [11.59, 5.16, 3.56], [12.69, 12.6, 12.49], [3.76, 2.0, 6.57], [6.46, 3.1, 11.87]], "Ge": [[12.56, 7.33, 4.45], [5.72, 2.62, 5.17], [11.53, 1.56, 13.75], [2.32, 12.49, 2.33], [1.95, 7.06, 13.47], [13.9, 12.87, 6.69], [4.2, 7.98, 4.92], [13.09, 5.37, 7.97], [2.8, 4.82, 4.44], [9.79, 6.31, 6.35], [11.04, 0.51, 8.11], [4.53, 0.67, 2.34], [12.77, 7.49, 0.84], [10.73, 11.9, 5.95], [7.46, 6.38, 1.08], [2.97, 11.14, 5.71], [3.11, 1.74, 12.17], [1.78, 10.74, 13.39]], "Se": [[3.48, 9.12, 6.9], [9.52, 0.32, 13.39], [3.61, 8.17, 10.6], [4.66, 5.59, 7.52], [1.9, 12.58, 7.27], [1.76, 10.59, 3.71], [2.36, 8.98, 0.56], [11.19, 4.41, 6.71], [11.21, 8.2, 6.23], [12.88, 10.86, 5.94], [11.96, 6.58, 9.77], [13.32, 0.61, 12.47], [13.96, 3.96, 11.84], [4.53, 12.71, 1.37], [6.5, 0.91, 3.67]], "Te": [[9.36, 11.02, 3.89], [11.67, 1.85, 2.05], [2.34, 14.08, 10.7], [7.64, 3.74, 1.33], [2.96, 4.12, 10.94], [11.62, 4.04, 12.82], [1.88, 2.01, 0.17], [2.45, 0.24, 3.89], [0.53, 7.28, 5.8], [7.98, 2.83, 6.46], [12.64, 8.58, 12.7], [14.07, 2.31, 5.87], [6.37, 10.11, 10.17], [13.12, 13.46, 9.08], [11.16, 10.32, 9.83], [5.11, 7.21, 1.56], [8.2, 7.09, 8.28], [4.01, 11.75, 12.24], [12.82, 9.25, 2.71], [0.62, 3.61, 3.54], [0.39, 5.66, 0.73], [7.36, 11.37, 14.11], [10.79, 2.39, 9.96], [4.06, 5.52, 13.19], [10.03, 13.93, 2.73], [13.56, 2.99, 9.46], [12.86, 12.15, 0.82], [5.64, 9.91, 3.59]]}}, "density": {"method": "The volume that VASP's r²SCAN+rVV10 gave after the learned potential's quench.", "known_error": "It was about 4% under the measured density in 32 chalcogenide glasses and films.", "g_per_cm3": 5.09}, "thermal_conductivity": {"method": "Calculated by the harmonic theory of Allen and Feldman, in r²SCAN+rVV10 without spin, by our plane-wave PAW DFT code. That relaxed the cell's atoms again at its volume, to 0.003 eV/Å, and found its force constants by perturbation theory, at 300 eV and Γ. They were interpolated to 4×4×4 wavevectors, with the long-ranged forces of the Born charges. A mode's diffusivity sums its couplings to the others by the heat flux, and we gave that sum's delta function a Gaussian's standard deviation of 0.39 meV, which is four spacings of the lower half of the modes. The modes have Bose–Einstein statistics, and the structure is frozen at every temperature. Anharmonicity, the long free paths of sound waves, any electrons' heat and a film's interfaces are left out.", "known_error": "It usually reads low, and it failed its check on changes. For about 35 chalcogenide glasses and films at room temperature, it gave a median of about 0.75 of the measured value, and 0.6 to 1.15 for eight in ten. Most bulk selenides read about 0.7, as did Ge₂Sb₂Te₅, the best-measured film, while one laboratory's films and two Te-rich glasses mostly read high. It followed the changes among bulk Ge–Ga–Se glasses, but among like tellurides it did worse than assuming none. Other temperatures are unchecked, and many such glasses soften or crystallise below 600 K.", "at_300_k_w_per_m_k": 0.143, "along_x_y_and_z_at_300_k_w_per_m_k": [0.149, 0.143, 0.139], "by_temperature_w_per_m_k": {"100 K": 0.131, "150 K": 0.138, "200 K": 0.141, "250 K": 0.143, "300 K": 0.143, "400 K": 0.144, "500 K": 0.145, "600 K": 0.145}}, "dielectric_response": {"method": "Perturbation theory in r²SCAN+rVV10 by our DFT code, on one shifted k-point, with the ions' part from the harmonic modes at Γ. One soft mode can dominate that part in a cell.", "known_error": "These weren't checked against measurements, and defect levels in a quenched cell's gap can inflate them. In 99 chalcogenide cells the electronic constant was a median 6% above that of a method in VASP, and the static one 9%. In this cell, the program warned that the k-points may be too few for this response.", "electronic_dielectric_constant": 13.5, "static_dielectric_constant": 19.3, "mean_born_charges_e": {"As": 0.22, "Ge": 2.06, "Se": -1.5, "Te": -0.82}}, "run_times": ["r²SCAN+rVV10 relaxation, perturbation theory with a field and Allen–Feldman sums in our DFT code (99 atoms): 975 s on 16 vCPUs (AMD EPYC)."]}